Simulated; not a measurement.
{"formula": "CrF3", "space_group": "Fd-3m", "property": "magnetic ordering temperature, exchange couplings and magnons", "method": {"name": "r²SCAN+U (U = 1 eV on Cr) fit to collinear orders' energies, with a classical Monte Carlo", "program": "The DFT code and UppASD 6.0.2", "known_error": "On oxides and fluorides with a U it was mostly too low, and came within a quarter of the measured ordering temperature for 7 of 9 in our first test but only 1 of 11 in a second, where it gave 0.1 to 2 times the measured one, and it was far too high for a ferromagnetic iodide."}, "notes": ["These values belong to the calculated collinear order, which may well not be the real one, and another order would have others.", "The couplings are from the energies of collinear orders, with the relaxed crystal held. 10 runs were made, in cells of up to 32 atoms. The k-meshes have 25 to 64 points. The order's distortion, which is averaged out of the structure, is left out of these runs too. It lowers the calculated order, so the model can understate that order's stability and its ordering temperature.", "The model leaves out anisotropy, which can hold a collinear order against a small gain.", "The Curie–Weiss temperature is much rougher than an ordering temperature, and can have the wrong sign where couplings compete.", "A coupling's neighbours are the number of such pairs that an atom of its first site has, on average.", "With the same couplings, quantum spins S would have mean-field and Curie–Weiss temperatures (S + 1)/S times as large as these classical ones.", "With a U the couplings and magnons may still be too strong. Classical spins order too low, which can hide that in the temperature.", "The remaining notes are on the crystal's structure and ground state.", "In our tests on five chlorides and bromides, the gap in r²SCAN with a U was up to 1.5 eV too narrow. We have tested no fluoride, whose gap may be several eV too narrow.", "r²SCAN+U can choose the wrong magnetic order, or give one to a crystal that really has none."], "caution": "Some of these results are doubtful; see the notes after them.", "structure": {"origin_choice": 2, "cell": {"a": 10.174}, "sites": [["Cr", "16c", 0, 0, 0], ["F", "48f", 0.3131, 0.125, 0.125]], "relaxed_in": "r²SCAN+U (U = 1 eV on Cr)", "starting_structure": "a calculated one from the Open Quantum Materials Database"}, "values": {"neel_temperature_K": null, "mean_field_temperature_K": null, "curie_weiss_temperature_K": -42, "model_keeps_the_order": false, "magnon_bandwidth_meV": null, "mean_spins_with_what_they_induce_μB": {"Cr": 3.0}, "chief_couplings": [{"pair": "Cr–Cr", "distance_Å": 3.6, "neighbours": 6, "spins": "67% opposed", "J_meV": -1.92}, {"pair": "Cr–Cr", "distance_Å": 6.23, "neighbours": 12, "spins": "33% opposed", "J_meV": 0.01}, {"pair": "Cr–Cr", "distance_Å": 7.19, "neighbours": 6, "spins": "67% opposed", "J_meV": 0.08}]}, "measured": ["Measured on CrF3 (R-3c): Curie-Weiss temperature -124 K.", "Measured on CrF3 (rhombohedral, R-3c): Curie-Weiss temperature -125 K."], "ground_state": {"method": "r²SCAN+U", "program": "dft", "energy_above_hull_meV_per_atom": 19, "magnetic_order": "antiferromagnetic"}, "notes_on_the_results": {"notes": ["They are fitted to E = −Σ J e·e over pairs of unit vectors, so a positive J favours parallel spins. There are 4 couplings, out to 7.2 Å, which take in those of longer bonds. Of the couplings, 1 is too small to tell from none, and taken as none. The fit misses the energies by 0.00 meV per spin, where those energies span 7.6 meV per spin. One of the orders lies 0.31 meV per spin below the calculated order.", "All of one atom's couplings add up to: Cr +3.70 meV. In such a sum each counts as positive where it favours this order. In the model, parallel spins lie 7.3 meV per spin above this order, with the structure held.", "Cooled in UppASD, the model ends in another collinear order, 0.32 meV per spin below this order. That gain is 14.7% of the cooled state's energy. In that state the Cr–Cr pairs at 3.60 Å that are opposed in this order have a mean cosine of 0.00, and the Cr–Cr pairs at 3.60 Å that are parallel in this order have a mean cosine of −1.00.", "In a classical Monte Carlo (UppASD) the cooled state orders at 2.9 K, against 17 K in mean field. Since that state isn't the collinear order that was calculated, neither of its temperatures is given as a value.", "The remaining notes are on the crystal's structure and ground state.", "The crystal lies 19 meV per atom above another structure of this formula, a measured one (COD 2102652) in space group R-3c.", "In rougher runs, whose k-points may differ, another magnetic order lies only 1.4 meV per Cr above the one that is given, and has a gap in r²SCAN+U that is about 0.5 eV narrower.", "In its magnetic order, a distortion shifts atoms by up to 0.02 Å, which is averaged out in the structure that is given."]}, "run_times": {"this_property": ["r²SCAN+U single point, 5 runs (32 atoms, spin-polarised): from 9 s (25 k-points) to 34 s (36 k-points) on 16 vCPUs, summing to 1.7 min.", "r²SCAN+U single point, 5 runs (spin-polarised): from 11 s (16 atoms, 4×4×4 k-mesh) to 26 s (32 atoms, 25 k-points) on 4 vCPUs (Intel Xeon), summing to 88 s.", "UppASD, classical Heisenberg Monte Carlo temperature scan with the model's ground state (8 spins and 96 couplings per cell, supercells of some thousands of spins): 29 s on 16 vCPUs (AMD EPYC).", "Together these used 41 vCPU-minutes."]}}